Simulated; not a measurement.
{"subject": "Diffusion of one Sb adatom on bare InAs(110)", "series": ["Adatoms on bare InAs(110), in which the adatom changes", "Sb adatoms on bare faces of compounds and semiconductors, in which the substrate changes"], "substrate": "The cell has In₃₀As₃₀ and one adatom, in 12.90 × 12.16 Å at 90°, and is 24.6 Å high. The slab was cut from the bulk crystal, with 5 atomic layers and a bare, relaxed back. The lowest 2 are held. Its lattice constants are r²SCAN+rVV10's. The clean slab was relaxed in each semilocal method, also from one random shake, which found nothing lower by over 0.02 eV.", "method": {"r²SCAN+rVV10": "Plane-wave PAW in the DFT code, with a cutoff of 450 eV (the middle of a smooth one), 2 × 2 k-points shifted off Γ, Gaussian smearing of 0.01 eV extrapolated to zero, and a dipole correction. Spin is collinear, with a free moment. Each site and saddle is converged to 0.03 eV/Å on DFT's own forces, and each saddle's DFT curvature along its path is negative or nearly zero, unless a doubt says otherwise. Forces had an SCF tolerance of 1e-6 eV an atom, which is looser than the default. Each energy had the default, and the program's search for lower electronic states.", "rev-vdW-DF2": "Converged in the same way in the same cell, with a cutoff of 420 eV. Its points began at r²SCAN+rVV10's, and it had no search of its own for other sites or paths.", "PBEsol": "Converged in the same way in the same cell, with a cutoff of 420 eV. r²SCAN+rVV10's points didn't give its barriers, so it had a search of its own, from those paths.", "HSE06+D3(BJ)": "Single points on r²SCAN+rVV10's structures, at 420 eV, with the search for lower electronic states. D3 has its published weights, under which its coefficients can jump along a path, so the barriers are HSE06's without it. Only each route's highest saddle was repeated.", "search": "The learned potential PET-MAD-S v1.6.0 and then PET-OMat-S v1.0.0, corrected to this case's 54 r²SCAN+rVV10 points, proposed the structures. From 16 unlike places it found 3 sites and traced 6 paths between sites. Exchange with the surface's atoms isn't covered. Every energy here is DFT's, but which sites a saddle joins, and the stability of each point in other directions, rest on that corrected potential. Further rounds let routes stop at minima beneath the surface that lie above the lowest site, but DFT converged no lower route, so the sites and routes are the earlier rounds'.", "left_out": "The energies have no zero-point or thermal part, and no spin–orbit coupling. The cell is neutral, and the surface has no defects but those named."}, "known_errors": ["Against 87 measured barriers on flat faces, mostly of metals, r²SCAN+rVV10's median error is 26% (0.08 eV), more often too high than too low, which misses our mark of 20%. Between cases that share an adatom or a substrate and differ by over 0.1 eV, it has the right order in 169 of 186 pairs, with a mean error of 47% of the mean difference. The measurements have errors too, and those of different laboratories sometimes differ severalfold. Only 9 of them aren't on metals (Ge(001), Si(001), TiO2(110), graphene), and there the median error is 31% (0.09 eV), or 26% in PBEsol.", "Against 26 measured adsorption energies of metal atoms, nearly all on metals, r²SCAN+rVV10's median error is 26% (0.53 eV; always guessing the measured median gives 15%), and it binds too strongly in 21. That misses our mark of 10%.", "A harder search from other starts, begun on another potential, was made for 19 random cases of this sort (4 slower ones, on the less symmetric faces above all, had not ended, and may do worse). It changed 1 of 18 barriers by over 0.03 eV (+0.12 eV), and 3 more had a value in only one of the searches. Rearranged structures are only met by chance, and it met one over 0.1 eV below the usual search's lowest in 4 of those cases. In one its lowest site was 0.1 eV (3%) lower.", "Thicker or wider slabs of this sort weren't tried with an adatom."], "meanings": "An adsorption energy is from the clean slab and the free atom, and is negative where the atom binds. A barrier for hopping is the highest saddle on the lowest route that was found from the adatom's lowest site to a copy of it, less that site's energy. A structure counts as rearranged, and not as a site, if an atom of the slab has left its place, or if the adatom lies over 2 Å below where it would touch the slab from above (by covalent radii).", "doubts": ["Some of these results are doubtful; see the notes after them."], "energies_eV": {"barrier for hopping, in the easiest direction": {"r²SCAN+rVV10": 0.365, "rev-vdW-DF2": 0.228, "PBEsol": 0.25, "HSE06": 0.334}, "barrier for hopping, in any other direction": {"r²SCAN+rVV10": 1.067, "rev-vdW-DF2": 1.052, "PBEsol": 0.941, "HSE06": 1.015}, "adsorption energy": {"r²SCAN+rVV10": -1.86, "rev-vdW-DF2": -2.046, "PBEsol": -2.122, "HSE06+D3(BJ)": -1.989}}, "agreement_between_methods": ["The barrier for hopping spans 0.137 eV among these 4 methods, or 47% of their mean size.", "The adsorption energy spans 0.262 eV among these 4 methods, or 13% of their mean size.", "They agree on the sign of each energy that more than one of them gives."], "rates_per_second": {"about": "At 25, 100, 250 and 400 °C, for crossing one copy of that saddle from the site that its barrier counts from, by transition-state theory with no tunnelling or recrossing. Every method takes r²SCAN+rVV10's prefactors, which treat the adatom alone, on a held slab, as a quantum harmonic oscillator. The prefactors haven't been checked against measurements, and an error of 0.1 eV in a barrier changes a rate 49-fold at 25 °C and 5.6-fold at 400 °C.", "hopping, in the easiest direction": {"prefactor": "2.9e12, 2.9e12, 2.9e12, 2.9e12 (assumed to be that for hopping in any other direction, so these rates may be tenfold off or more)", "r²SCAN+rVV10": "2.0e6, 3.5e7, 8.9e8, 5.4e9", "rev-vdW-DF2": "4.1e8, 2.5e9, 1.9e10, 5.8e10", "PBEsol": "1.8e8, 1.2e9, 1.1e10, 3.9e10", "HSE06": "6.7e6, 9.1e7, 1.8e9, 9.3e9", "fastest_over_slowest": "2.1e2, 71, 21, 11"}, "hopping, in any other direction": {"prefactor": "2.9e12, 2.9e12, 2.9e12, 2.9e12 (from vibrations of 2.3, 2.3 and 3.1 THz at the site, and 1.5 and 3.8 THz across the saddle)", "r²SCAN+rVV10": "2.7e-6, 1.1e-2, 1.5e2, 3.0e4", "rev-vdW-DF2": "4.9e-6, 1.8e-2, 2.2e2, 3.9e4", "PBEsol": "3.7e-4, 5.7e-1, 2.5e3, 2.6e5", "HSE06": "2.1e-5, 5.8e-2, 4.9e2, 7.4e4", "fastest_over_slowest": "1.3e2, 50, 16, 8.8"}}, "routes_in_r²SCAN+rVV10": {"barrier for hopping, in the easiest direction": "The route runs along the [1-10] chains. On the corrected potential the route has 1 move, of 4.3 Å, and advances by (4.3, 0.0) Å.", "barrier for hopping, in any other direction": "The route runs across the [1-10] chains. On the corrected potential the route has 3 moves, of 1.0, 0.5 and 4.6 Å, and advances by (0.0, 6.1) Å."}, "sites_and_saddles_in_r²SCAN+rVV10": {"lowest site": {"nearest_neighbours_A": "1 As at 2.72, 2 In at 3.10", "height_over_the_clean_slab's_outermost_atom_A": 0.93, "most_displaced_atom_of_the_slab": "In, by 0.48 Å", "adatom's_Bader_charge_e": -0.04, "adatom's_Hirshfeld_moment_muB": 0.63, "cell's_moment_muB": 1.0, "highest_filled_and_lowest_empty_level_at_the_sampled_k_points_from_the_vacuum_eV": {"r²SCAN+rVV10": [-5.16, -4.28], "HSE06+D3(BJ)": [-5.29, -4.09]}, "atoms_around_the_adatom_A": "Sb 0.00 0.00 0.00; As 0.00 -2.46 -1.15; In 2.03 1.91 -1.35; In -2.03 1.91 -1.35; As 0.00 3.55 -0.89; In 0.00 -1.17 -3.53; As -2.16 0.31 -3.44; As 2.16 0.31 -3.43"}, "saddle of the hop in the easiest direction": {"energy_over_the_lowest_site_eV": 0.365, "nearest_neighbours_A": "2 As at 2.82, 1 In at 2.97", "height_over_the_clean_slab's_outermost_atom_A": 1.21, "most_displaced_atom_of_the_slab": "In, by 0.76 Å", "adatom's_Bader_charge_e": 0.11, "adatom's_Hirshfeld_moment_muB": 0.39, "cell's_moment_muB": 1.0, "highest_filled_and_lowest_empty_level_at_the_sampled_k_points_from_the_vacuum_eV": {"r²SCAN+rVV10": [-4.57, -4.13], "HSE06+D3(BJ)": [-4.56, -3.97]}, "adatom's_rough_share_of_the_motion_along_the_path": 0.47, "atoms_around_the_adatom_A": "Sb 0.00 0.00 0.00; As -2.00 -1.49 -1.32; As 2.00 -1.49 -1.32; In 0.00 2.57 -1.49; In 0.00 -2.99 -2.03; As 0.00 1.30 -3.79"}, "saddle of the hop in another direction": {"energy_over_the_lowest_site_eV": 1.067, "nearest_neighbours_A": "1 As at 2.62, 1 In at 3.08", "height_over_the_clean_slab's_outermost_atom_A": 1.54, "most_displaced_atom_of_the_slab": "As, by 0.56 Å", "adatom's_Bader_charge_e": -0.06, "adatom's_Hirshfeld_moment_muB": 0.7, "cell's_moment_muB": 1.0, "highest_filled_and_lowest_empty_level_at_the_sampled_k_points_from_the_vacuum_eV": {"r²SCAN+rVV10": [-4.63, -3.98], "HSE06+D3(BJ)": [-4.71, -3.81]}, "adatom's_rough_share_of_the_motion_along_the_path": 0.73, "atoms_around_the_adatom_A": "Sb 0.00 0.00 0.00; As -1.33 -0.91 -2.06; In 1.01 -2.10 -2.01; As 3.09 -0.62 -1.55; In -1.34 0.72 -4.10; In 0.81 3.88 -2.10"}}, "in_the_other_searches": {"PBEsol": {"lowest site": {"nearest_neighbours_A": "1 As at 2.72, 1 In at 3.04, 1 In at 3.05", "size_of_the_adatom's_moment_muB": 0.57}, "saddle of the easiest hop": {"nearest_neighbours_A": "1 As at 2.66, 1 In at 2.94", "size_of_the_adatom's_moment_muB": 0.74}}}, "clean_surface": {"band_edges_on_a_Γ_centred_2x2_mesh_from_the_vacuum_eV": {"r²SCAN+rVV10": [-5.1, -4.14], "HSE06+D3(BJ)": [-5.23, -3.97]}, "the_same_at_the_k_points_of_the_adatom's_runs,_which_can_miss_the_edges": {"r²SCAN+rVV10": [-5.4, -3.71], "HSE06+D3(BJ)": [-5.54, -3.54]}}, "free_atom": {"moment_muB": {"r²SCAN+rVV10": 3.0, "rev-vdW-DF2": 3.0, "PBEsol": 3.0, "HSE06+D3(BJ)": 3.0}}, "notes_on_the_results": {"doubts": ["The separate search in PBEsol gave a lower barrier for hopping in the easiest direction. Its saddle isn't quite r²SCAN+rVV10's, so the difference may be a missed path's, and not the functional's."]}, "run_times": ["r²SCAN+rVV10 relaxation of a clean slab (60 atoms): 108 s on 16 vCPUs (AMD EPYC).", "search for sites and paths on the learned potential PET-MAD-S v1.6.0 (61 atoms): 241 s on 8 vCPUs (AMD EPYC).", "r²SCAN+rVV10 single points that steer the search in the DFT code, 18 runs (61 atoms): 13 to 29 s each on one H100.", "search for sites and paths on the learned potential PET-OMat-S v1.0.0, corrected to the DFT points so far, 10 runs (61 atoms): 152 to 619 s each on 8 vCPUs (AMD EPYC, Intel Xeon).", "r²SCAN+rVV10 points that settle a minimum, and its search for lower states, in the DFT code, 2 runs (61 atoms): 29 to 54 s each on one H100.", "r²SCAN+rVV10 points that settle a saddle, and its search for lower states, in the DFT code, 2 runs (61 atoms): 55 to 83 s each on one H100.", "r²SCAN+rVV10 single point of a clean slab, with the search for lower states, in the DFT code (60 atoms): 151 s on 16 vCPUs (AMD EPYC).", "r²SCAN+rVV10 states of a free atom in the DFT code (1 atoms): 40 s on 8 vCPUs (AMD EPYC).", "r²SCAN+rVV10 single point of a clean slab, for its band edges, in the DFT code (60 atoms): 16 s on one H200.", "r²SCAN+rVV10 single points for the adatom's vibrations in the DFT code, 2 runs (61 atoms): 26 to 28 s each on one H100.", "rev-vdW-DF2 relaxation of a clean slab, 2 runs (60 atoms): 60 to 90 s each on 16 vCPUs (AMD EPYC).", "rev-vdW-DF2 single point of a clean slab, with the search for lower states, in the DFT code (60 atoms): 99 s on 16 vCPUs (AMD EPYC).", "rev-vdW-DF2 states of a free atom in the DFT code (1 atoms): 35 s on 8 vCPUs (Intel Xeon).", "rev-vdW-DF2 points that settle a minimum, and its search for lower states, in the DFT code (61 atoms): 42 s on one H100.", "rev-vdW-DF2 points that settle a saddle, and its search for lower states, in the DFT code, 2 runs (61 atoms): 31 to 55 s each on one H100.", "PBEsol relaxation of a clean slab, 2 runs (60 atoms): 11 to 75 s each on 16 vCPUs (AMD EPYC).", "PBEsol single point of a clean slab, with the search for lower states, in the DFT code (60 atoms): 97 s on 16 vCPUs (AMD EPYC).", "PBEsol states of a free atom in the DFT code (1 atoms): 12 s on 8 vCPUs (AMD EPYC).", "PBEsol points that settle a minimum, and its search for lower states, in the DFT code, 2 runs (61 atoms): 25 to 32 s each on one H100.", "PBEsol points that settle a saddle, and its search for lower states, in the DFT code, 3 runs (61 atoms): 27 to 60 s each on one H100.", "PBEsol single points that steer the search in the DFT code, 11 runs (61 atoms): 12 to 20 s each on one H100.", "HSE06+D3(BJ) single point of a clean slab, with the search for lower states, in the DFT code (60 atoms): 39 s on one H200.", "HSE06+D3(BJ) states of a free atom in the DFT code (1 atoms): 36 s on 8 vCPUs (Intel Xeon).", "HSE06+D3(BJ) single point of a clean slab, for its band edges, in the DFT code (60 atoms): 11 s on one H200.", "HSE06+D3(BJ) single points, with the search for lower states, in the DFT code (61 atoms): 88 s on one H100."]}